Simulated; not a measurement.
{"formula": "SrAg2Al2", "space_group": "I4/mmm", "property": "orbital make-up of the electronic states", "method": {"name": "r²SCAN, with Löwdin's projections of the states", "program": "our DFT code", "known_error": "In our tests on 61 crystals, our DFT code and VASP agreed within 0.05 eV on a centre and 1 point on a share nine times in ten, but another choice of orbitals often changes a share by 10 to 60% of itself, and typically moves a centre by 0.1 eV, or by 0.3 for an early metal's d and 0.7 for a metal's p."}, "notes": ["Our DFT code projects the states on free atoms' orbitals, made orthogonal by Löwdin's method, and our own script averages over energy, so counts and shares are approximate.", "A shell's centre is the mean energy of the middle 80% of its filled states, over all its element's atoms, and its marks are the means around their 10% and 90% points. Its count includes its share of the bonds, so a formally empty shell has one too.", "Energies are from the Fermi level, and states are counted down to −12 eV, or −17 for Al 3p. A shell may have gaps between its marks, so its centre is a mean and needn't be a level. Weight in a distant band can pull a mark far out, and the centre too.", "Densities of states are of both spins, and are converged to about 5%, except beside narrow peaks and in dips. Those at the Fermi level are averaged over about 0.1 eV, so beside a steep edge they take in its tail.", "The rest of the states lies in shells that aren't named, such as most elements' outer s, or in no orbital, as between the atoms. Most metals' empty p shells aren't projected on, so their neighbours' counts and shares take in part of that weight.", "The empty d shell of Sr is projected on for the shares, and not for the counts.", "The d shell of Sr is wide enough to take in part of the neighbours' states, so its weight at the Fermi level can be too high."], "caution": "The crystal's structure or ground state is in some doubt; see the notes after the results.", "values": {"filled_shells": {"Ag 4d": {"electrons_per_atom": 9.8, "centre_eV": -5.38, "lower_mark_eV": -6.2, "upper_mark_eV": -4.6}, "Al 3p": {"electrons_per_atom": 2.7, "centre_eV": -2.35, "lower_mark_eV": -5.8, "upper_mark_eV": -0.3}}, "states_at_the_fermi_level_per_eV_per_atom": 0.48, "mean_states_per_eV_per_atom_in_ranges_from_the_fermi_level": {"−1.5 to 0 eV": 0.46, "−0.3 to 0 eV": 0.45, "0 to 0.3 eV": 0.51, "0 to 1.5 eV": 0.39}, "shares_at_the_fermi_level_percent": {"Al 3p": 53, "Sr 4d": 26, "Ag 4d": 6, "the rest": 15}, "states_at_the_fermi_level_per_eV_per_atom_of_its_element": {"Sr 4d": 0.62, "Ag 4d": 0.067, "Al 3p": 0.64}}, "structure": {"cell": {"a": 4.657, "c": 10.282}, "sites": [["Sr", "2a", 0, 0, 0], ["Ag", "4d", 0, 0.5, 0.25], ["Al", "4e", 0, 0, 0.3716]], "relaxed_in": "r²SCAN", "starting_structure": "a calculated one from the Alexandria database"}, "ground_state": {"method": "r²SCAN", "program": "our DFT code", "energy_above_hull_meV_per_atom": 58, "magnetic_order": "none"}, "notes_on_the_results": {"notes": ["Within 1.5 eV of the Fermi level the density of states, per eV and atom and averaged over about 0.1 eV, is highest (0.53) at +0.15 eV. Within 1.5 eV of the Fermi level it is lowest (0.29) at the upper end of that range.", "The remaining notes are on the crystal's structure and ground state.", "Another structure of this formula, one built by analogy with a form of SrAu₂Al₂, in space group P4/nmm, lies 12 meV per atom below the crystal."]}, "run_times": {"this_property": ["Our DFT code, r²SCAN single point with density of states, 2 runs (5 atoms, 9×9×9 k-mesh, 16×16×16 k-mesh for the density of states): 21 s each on 4 vCPUs (AMD EPYC).", "Of these, the runs added for the analysis of the shells (methods run: r²SCAN) used 84 vCPU-seconds.", "Of these, the runs added for the analysis of the Fermi level (methods run: r²SCAN) used 84 vCPU-seconds.", "A calculation may also rest on runs that weren't added for it."]}}